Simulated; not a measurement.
{"formula": "Rb3CaV2F9", "space_group": "P-3m1", "property": "orbital make-up of the electronic states", "method": {"name": "r²SCAN+U (U = 1 eV on V), with Löwdin's projections of the states", "program": "our DFT code", "known_error": "In our tests on eleven compounds of Cr to Ni, VASP's U, which acts on other orbitals than our DFT code's, gave the d states 1 to 9 points more of the valence edge, in one made the lowest empty state another band's, and moved the d states' centre up by up to 0.4 eV and the anion's p down by up to 0.6 in the five where those were compared, while another choice of orbitals often changes a share by 10 to 60% of itself."}, "notes": ["Our DFT code projects the states on free atoms' orbitals, made orthogonal by Löwdin's method, and our own script averages over energy, so counts and shares are approximate.", "A shell's centre is the mean energy of the middle 80% of its filled states, over all its element's atoms, and its marks are the means around their 10% and 90% points. Its count includes its share of the bonds, so a formally empty shell has one too.", "What a shell has below the lowest energy that is counted, as in the 2s bands of N, O and F, is left out, so its count can be short.", "Energies are from the valence-band top, and states are counted down to −12 eV, or −17 for Rb 4p. A shell may have gaps between its marks, so its centre is a mean and needn't be a level. Weight in a distant band can pull a mark far out, and the centre too.", "The U lowers the filled states of the shell that it acts on and raises the empty ones, so these figures depend on its size.", "The shares of the highest filled and the lowest empty state are means over any states that are degenerate with them. Those within 0.3 eV can differ, since a flatter band nearby can outweigh that state.", "The empty d shell of Ca is projected on for the shares, and not for the counts.", "The d shell of Ca is wide enough to take in part of the neighbours' states, so its weight in the filled states can be too high.", "These states are calculated without spin–orbit coupling, which would split Rb 4p.", "The remaining notes are on the crystal's structure and ground state.", "In our tests on five chlorides and bromides, the gap in r²SCAN with a U was up to 1.5 eV too narrow. We have tested no fluoride, whose gap may be several eV too narrow.", "r²SCAN+U can choose the wrong magnetic order, or give one to a crystal that really has none."], "caution": "Some of these results are doubtful; see the notes after them.", "values": {"filled_shells": {"Rb 4p": {"electrons_per_atom": 6.0, "centre_eV": -11.63, "lower_mark_eV": -11.8, "upper_mark_eV": -11.5}, "V 3d": {"electrons_per_atom": 3.4, "centre_eV": -0.77, "lower_mark_eV": -6.4, "upper_mark_eV": 0.0}, "F 2p": {"electrons_per_atom": 5.8, "centre_eV": -5.93, "lower_mark_eV": -6.8, "upper_mark_eV": -5.2}}, "shares_within_0.3_eV_of_the_valence_band_top_percent": {"V 3d": 91, "F 2p": 8, "the rest": 1}, "shares_within_0.3_eV_of_the_conduction_band_bottom_percent": {"F 2p": 1, "the rest": 99}, "shares_of_the_highest_filled_state_percent": {"V 3d": 91, "F 2p": 9}, "shares_of_the_lowest_empty_state_percent": {"the rest": 100}}, "structure": {"cell": {"a": 6.034, "c": 7.403}, "sites": [["Rb", "1a", 0, 0, 0], ["Rb", "2d", "1/3", "2/3", 0.3269], ["Ca", "1b", 0, 0, 0.5], ["V", "2d", "1/3", "2/3", 0.8396], ["F", "3e", 0.5, 0, 0], ["F", "6i", 0.1724, 0.8276, 0.6755]], "relaxed_in": "r²SCAN+U (U = 1 eV on V)", "starting_structure": "a calculated one from the Alexandria database"}, "ground_state": {"method": "r²SCAN+U", "program": "our DFT code", "energy_above_hull_meV_per_atom": 1, "magnetic_order": "antiferromagnetic"}, "notes_on_the_results": {"notes": ["The highest energy at which Rb 4p holds most of the states is −11.41 eV, and the next band begins 3.80 eV above that.", "The rest of the states lies in shells that aren't named, such as most elements' outer s, or in no orbital, as between the atoms. At the conduction-band bottom it is so large that the named shells are a poor description. Most metals' empty p shells aren't projected on, so their neighbours' counts and shares take in part of that weight."]}, "run_times": {"this_property": ["Our DFT code, r²SCAN+U single point with density of states, 2 runs (15 atoms, 100 k-points, 968-point k-mesh for the density of states, spin-polarised): 78 to 96 s each on 16 vCPUs (Intel Xeon).", "Of these, the runs added for the analysis of the shells (methods run: r²SCAN+U) used 21 vCPU-minutes.", "Of these, the runs added for the analysis of the band edges (methods run: r²SCAN+U) used 26 vCPU-minutes.", "A calculation may also rest on runs that weren't added for it."]}}